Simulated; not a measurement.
{"formula": "LaPdAuSn", "space_group": "P-3m1", "property": "Mössbauer parameters", "of": {"nucleus": "119Sn"}, "method": {"name": "r²SCAN", "program": "dft", "known_error": "In our tests its isomer shifts missed 27 measured ones by 0.12 mm/s on average, and its splittings were typically a quarter off, and too large for tin(II)."}, "notes": ["The parameters are for atoms at rest. Velocities are for the γ ray of 23.87 keV. The splitting has the sign of eQVzz, for the excited level's tabulated quadrupole moment Q of −132 mb (Stone, IAEA, INDC(NDS)-0833, 2021). A site's number counts its element's sites in the structure's order.", "The isomer shift is against CaSnO₃ or SnO₂, from the density at the nucleus by a straight line that is fitted to the measured shifts of 27 sites. How well it ranks similar crystals hasn't been tested.", "Spin–orbit coupling is left out, which can move the gradients at and beside Au and Sn. In our tests it moved some heavy elements' by next to nothing, and Bi's in Bi₂Se₃ by over half."], "values": {"sites": {"Sn1": {"isomer_shift_mm_per_s": 1.7, "quadrupole_splitting_mm_per_s": -1.18, "Vzz_1e21_V_per_m2": 14.2, "asymmetry": 0, "Vzz_axis": "along c"}, "Sn2": {"isomer_shift_mm_per_s": 1.92, "quadrupole_splitting_mm_per_s": 0.7, "Vzz_1e21_V_per_m2": -8.5, "asymmetry": 0, "Vzz_axis": "along c"}}, "mean_isomer_shift_mm_per_s": 1.81}, "structure": {"cell": {"a": 4.715, "c": 9.632}, "sites": [["La", "2d", "1/3", "2/3", 0.2457], ["Pd", "2d", "1/3", "2/3", 0.9318], ["Au", "2d", "1/3", "2/3", 0.606], ["Sn", "1a", 0, 0, 0], ["Sn", "1b", 0, 0, 0.5]], "relaxed_in": "r²SCAN", "starting_structure": "a calculated one from the Open Quantum Materials Database"}, "ground_state": {"method": "r²SCAN", "program": "dft", "energy_above_hull_meV_per_atom": 51, "magnetic_order": "none"}, "notes_on_the_results": {"notes": ["By Löwdin's projections, Sn1's valence shell holds 1.39 s and 2.92 p electrons, of which the p orbital along the axis of Vzz holds 0.88 electrons, and the two across it 1.02 each on average; Sn2's valence shell holds 1.53 s and 3.10 p electrons, of which the p orbital along the axis of Vzz holds 1.09 electrons, and the two across it 1.01 each on average. These counts move charge from anions to cations, so they compare only between sites with like neighbours, and to about 0.03 electron. In our tests an imbalance of under 0.2 electron followed the gradient poorly. In a few test crystals an s electron was worth about +3.6 mm/s of shift, and a p electron −0.4."]}, "run_times": {"this_property": ["r²SCAN single point with electric field gradients, 2 runs (8 atoms): 12 s (1,125 k-points) and 19 s (2,601 k-points) on 16 vCPUs (AMD EPYC).", "r²SCAN single point (8 atoms, 540 k-points): 24 s on 4 vCPUs (AMD EPYC).", "Together these used 9.9 vCPU-minutes."]}}